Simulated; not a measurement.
{"material": "A monolayer of AgGaP₂Se₆, of CuInP₂S₆'s type", "series": ["A monolayer of AgGaP₂Se₆: the biaxial strain changes", "Monolayers of CuInP₂S₆'s type, with X, Ga and Se: the element X changes", "Monolayers of CuInP₂S₆'s type, with Ag, X and Se: the element X changes", "Monolayers of CuInP₂S₆'s type, with Ag, Ga and X: the element X changes"], "method": "Plane-wave PAW DFT in VASP, with static nuclei and a dipole correction, for a free-standing layer. It's relaxed in r²SCAN+rVV10 at 600 eV and 6×6 k-points, and everything is relaxed again in each of r²SCAN, PBEsol and LDA. The polar form's lattice is relaxed. HSE06 gives single points on the r²SCAN+rVV10 structures, at 350 eV and 3×3 k-points. Levels are generalised Kohn–Sham ones, on the mesh and the lines of symmetry, or for HSE06 on its mesh and at the main method's edges and valleys. Spin–orbit coupling is left out unless it's named, and starts with spin were tried in r²SCAN+rVV10. The layer's type of structure is assumed, and it may never have been made in that form. The polar form is tested by shaking it and relaxing it again without symmetry, in one cell. A reversal is the same in every cell, on the polar form's lattice. Its path is a climbing-image elastic band without symmetry, by way of the lowest of several forms that lie midway between the polarities. Any other of those that lies under that band's top gets a band too, and the lowest top, to within 1%, is the barrier. It's tested for a lower way beside it, by its curvatures or, if it's a midway form, by a shake. HSE06's barrier is only the highest of its energies at the summits and wells of r²SCAN+rVV10's path, and not its own saddle's. Real layers switch by nuclei and moving walls, so the barrier gives no coercive field or Curie temperature. The FFT grids are set by hand, so that compared runs share them, and VASP warns wherever one is under its accurate size.", "definitions": "The cell is hexagonal, with 10 atoms. The polar shift is the height of the mobile ion (Cu or Ag) over the middle of the chalcogens' two planes. The potential's step is the electrostatic potential in the vacuum above less that below, and so is positive where the dipole points up. An electron's vacuum level is that much higher below than above. The polarisation is the dipole per area, which is ε₀ times the step.", "known_errors": ["Against measurements, r²SCAN+rVV10's mean absolute error, as a share of their mean, is 0.4% for lattice constants (16 values; 8% in changes between like cases, with 15 of 16 the right way; mark met); 21% for polar displacements in the types of NbOI₂ and CuInP₂S₆ (8 values, mostly too low; 33% in changes between like cases, with 5 of 5 the right way; mark missed); 5% for the metals' pairing in NbOI₂'s type (3 values, mostly too high; 16% in changes between like cases, with 3 of 3 the right way; mark met); and it's right on whether one cell is polar, antipolar or centred for 17 of 17 compounds (mark met). The marks are our own, and were set beforehand. Nearly all those measurements are of bulk crystals, and some at room temperature. They don't include the lattices of SnS, SnSe, GeS or GeSe, on which the methods differ far more.", "Polarisations and barriers weren't checked against measurements. In an early sample of these monolayers, r²SCAN+rVV10's barriers differ from the RPA's by 4.6% (4 cases, mostly above, and 8% at worst). A barrier depends steeply on the lattice. Repeats with other shakes and four times the search found no lower form, and moved the relaxed barriers by up to 0.2 meV a cell in SnS, GeSe and In₂Se₃, and 2.5 meV (0.9%) in CuInP₂S₆.", "In an early sample, Quantum ESPRESSO differs from VASP by 0.1% (2 cases, mostly below, and 0.8% at worst) in the polarisation, and 3.0% (2 cases, and 47% at worst) in the barrier. Each such percentage is the sum of the differences' sizes over the sum of the values'. A later case can differ by more than the sample's worst.", "Band edges and gaps weren't checked against measurements. These methods' gaps, HSE06's included, are usually under a free layer's quasiparticle gap."], "verdict": {"r²SCAN+rVV10": "It has no polar well of 0.1 meV a cell or more.", "r²SCAN": "It has no polar well of 0.1 meV a cell or more.", "PBEsol": "It has no polar well of 0.1 meV a cell or more.", "LDA": "It has no polar well of 0.1 meV a cell or more.", "methods_agree_on_whether_it_has_a_stable_polar_form": "yes"}, "form_relaxed_from_a_polar_start": {"r²SCAN+rVV10": {"lattice_A": [6.371], "thickness_A": 3.43, "polar_shift_A": 0.0}, "r²SCAN": {"lattice_A": [6.402], "thickness_A": 3.42, "polar_shift_A": 0.002}, "PBEsol": {"lattice_A": [6.324], "thickness_A": 3.42, "polar_shift_A": 0.0}, "LDA": {"lattice_A": [6.262], "thickness_A": 3.39, "polar_shift_A": 0.001}, "r²SCAN+rVV10_bonds_A": ["Ag: 3 Se at 2.85, 3 Se at 2.86", "Ga: 6 Se at 2.62"], "potential's_step_V": {"r²SCAN+rVV10": 0.0, "r²SCAN": -0.001, "PBEsol": 0.0, "LDA": 0.001, "HSE06": 0.0}, "gap_eV": {"r²SCAN+rVV10": 1.286, "r²SCAN": 1.269, "PBEsol": 1.017, "PBEsol with spin–orbit coupling": 0.956, "LDA": 0.989, "HSE06": 1.844}, "valence_and_conduction_edges_against_the_vacuum_above_eV": {"r²SCAN+rVV10": [-5.644, -4.359], "r²SCAN": [-5.668, -4.398], "PBEsol": [-5.384, -4.367], "PBEsol with spin–orbit coupling": [-5.316, -4.359], "LDA": [-5.509, -4.519], "HSE06": [-6.002, -4.158]}, "their_places": {"r²SCAN+rVV10": ["K", "Γ"], "PBEsol with spin–orbit coupling": ["Γ", "Γ"], "HSE06": ["K", "Γ"]}}, "other_forms'_energies_on_that_lattice_meV_per_cell": {"with no polar shift": {"r²SCAN+rVV10": 0.0, "r²SCAN": -0.01, "PBEsol": 0.0, "LDA": 0.0}}, "other_forms'_energies_on_their_own_lattices_meV_per_cell": {"with no polar shift": {"r²SCAN+rVV10": 0.0, "r²SCAN": -0.01, "PBEsol": 0.0, "LDA": 0.0}}, "other_forms_in_larger_cells": {"search": "The learned potential PET-MAD relaxed 96 shaken starts in cells of 1×1, 2×1 and 1×2, on the polar form's lattice. It found no other form lower than 10 meV an atom above the polar one."}, "r²SCAN+rVV10_structure_relaxed_from_a_polar_start": {"cell_A": [[5.5175, -3.1855, 0.0], [5.5175, 3.1855, 0.0], [0.0, 0.0, 18.0]], "fractional_positions": {"Ag": "0.3333 0.3333 0.5001", "Ga": "0.6667 0.6667 0.5000", "P": "0.0000 0.0000 0.5621; 0.0000 0.0000 0.4380", "Se": "0.9681 0.3472 0.5952; 0.6848 0.3472 0.4049; 0.6847 0.9681 0.5952; 0.9680 0.6848 0.4049; 0.3472 0.6847 0.5952; 0.3472 0.9680 0.4049"}}, "run_times": ["r²SCAN+rVV10 relaxation in VASP, 5 runs (10 atoms): 177 to 2,051 s each on 16 vCPUs (AMD EPYC).", "r²SCAN+rVV10 single point and bands in VASP (10 atoms): 379 s on 32 vCPUs (Intel Xeon).", "r²SCAN+rVV10 relaxation in VASP (10 atoms): 1,652 s on 32 vCPUs (Intel Xeon).", "r²SCAN relaxation in VASP, 4 runs (10 atoms): 143 to 1,970 s each on 16 vCPUs (AMD EPYC).", "r²SCAN single point and bands in VASP (10 atoms): 330 s on 32 vCPUs (AMD EPYC).", "r²SCAN relaxation in VASP (10 atoms): 1,340 s on 32 vCPUs (AMD EPYC).", "PBEsol relaxation in VASP, 3 runs (10 atoms): 155 to 1,567 s each on 8 vCPUs (AMD EPYC).", "PBEsol single point and bands in VASP (10 atoms): 171 s on 16 vCPUs (AMD EPYC).", "PBEsol single point and bands with spin–orbit coupling in VASP (10 atoms): 931 s on 32 vCPUs (AMD EPYC).", "PBEsol relaxation in VASP (10 atoms): 914 s on 16 vCPUs (AMD EPYC).", "LDA relaxation in VASP, 3 runs (10 atoms): 64 to 1,445 s each on 8 vCPUs (AMD EPYC).", "LDA single point and bands in VASP (10 atoms): 233 s on 16 vCPUs (AMD EPYC).", "LDA relaxation in VASP (10 atoms): 707 s on 16 vCPUs (AMD EPYC).", "HSE06 single point in VASP (10 atoms): 391 s on 32 vCPUs (AMD EPYC).", "r²SCAN+rVV10 single points with spin in VASP (10 atoms): 609 s on 16 vCPUs (AMD EPYC).", "a search for other forms with the learned potential PET-MAD (20 atoms): 95 s on 16 vCPUs (AMD EPYC)."]}